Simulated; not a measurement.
{"material": "amorphous Ga₆₃Zn₃₂Sn₅ oxide", "nominal_atomic_percent": {"Ga": 26.64, "O": 57.72, "Sn": 2.11, "Zn": 13.53}, "how_its_cells_were_made": "The learned potential PET-MAD-S 1.6 cooled 6 melts of about 97 atoms (starting temperature 2800 to 3100 K) at 61 to 69 K/ps, with its pressure corrected to DFT's, to 45% of their starting temperature, and then to 300 K in a few ps. VASP, in r²SCAN+rVV10 without spin, then relaxed each glass's atoms and volume at 0 K. Springs kept the hot anions from pairing. So fast a quench leaves more disorder than a real glass has, and the composition may really crystallise or unmix.", "cell": "Number 6 of 6. One cell's values scatter about the glass's.", "atoms_in_the_cell": {"Ga": 26, "O": 56, "Sn": 2, "Zn": 13}, "structure": {"method": "A learned potential's quench, last relaxed in r²SCAN+rVV10 by our DFT code.", "cubic_cell_side_angstrom": 10.665, "positions_angstrom": {"Ga": [[9.15, 6.39, 5.27], [8.18, 0.29, 5.58], [6.97, 10.48, 0.89], [2.97, 10.12, 8.19], [1.39, 1.59, 9.9], [9.52, 10.48, 8.88], [6.17, 4.11, 9.97], [3.08, 4.12, 9.66], [7.16, 2.69, 4.96], [10.59, 1.81, 2.35], [0.53, 0.48, 6.55], [5.96, 2.52, 2.12], [5.69, 6.93, 0.71], [6.52, 6.63, 6.62], [10.1, 9.22, 3.89], [0.91, 8.38, 6.84], [8.18, 4.72, 7.9], [3.76, 4.64, 1.74], [9.54, 3.08, 6.19], [0.15, 6.89, 2.37], [2.24, 2.76, 6.94], [4.74, 4.45, 7.34], [0.27, 7.92, 9.98], [5.6, 9.0, 8.94], [1.07, 10.04, 1.61], [6.21, 5.5, 3.54]], "O": [[7.8, 9.09, 1.67], [4.86, 10.65, 7.89], [6.42, 1.01, 5.38], [2.88, 0.54, 9.74], [9.21, 0.47, 7.1], [8.86, 1.89, 4.78], [0.89, 8.53, 2.83], [1.12, 1.3, 1.01], [7.67, 3.43, 6.57], [6.55, 3.64, 3.53], [6.69, 2.68, 0.47], [10.26, 1.52, 9.39], [9.36, 8.76, 9.47], [3.36, 5.32, 8.28], [9.68, 4.56, 4.87], [9.33, 2.87, 1.64], [0.57, 2.31, 6.08], [3.8, 8.65, 9.32], [8.32, 6.38, 7.06], [1.97, 4.61, 5.87], [4.18, 7.79, 1.23], [9.44, 7.31, 3.62], [5.17, 5.15, 0.46], [6.25, 5.09, 8.25], [8.45, 9.42, 4.72], [1.31, 5.62, 2.98], [4.68, 3.13, 9.3], [5.49, 10.31, 10.46], [5.6, 8.69, 4.14], [0.16, 6.94, 6.01], [3.1, 7.76, 4.61], [8.1, 0.51, 10.19], [2.84, 10.29, 2.24], [6.79, 6.56, 2.16], [1.86, 3.04, 8.78], [9.97, 4.18, 7.65], [10.3, 0.04, 2.7], [4.33, 5.53, 3.26], [7.23, 6.37, 4.82], [10.09, 6.93, 0.67], [2.37, 0.85, 6.99], [0.61, 9.88, 8.0], [6.39, 0.78, 2.4], [4.16, 2.84, 2.15], [1.05, 7.08, 8.52], [0.68, 9.73, 5.3], [5.84, 8.21, 7.21], [1.39, 9.12, 0.08], [2.4, 4.57, 0.57], [1.3, 2.53, 3.39], [4.97, 5.72, 5.99], [2.77, 8.64, 7.0], [4.06, 2.95, 6.53], [6.58, 7.71, 9.98], [3.74, 0.44, 4.54], [8.09, 4.06, 9.64]], "Sn": [[8.71, 2.39, 10.53], [0.86, 4.23, 4.25]], "Zn": [[3.01, 1.46, 2.92], [8.35, 7.91, 0.26], [3.27, 5.89, 5.01], [2.42, 9.57, 4.17], [4.48, 8.48, 5.85], [7.39, 8.17, 3.37], [5.49, 10.55, 3.84], [0.57, 5.55, 7.38], [4.78, 1.22, 9.5], [4.19, 7.77, 3.05], [3.49, 9.47, 0.46], [3.05, 7.15, 8.49], [4.52, 1.03, 6.25]]}}, "density": {"method": "The volume that VASP's r²SCAN+rVV10 gave after the learned potential's quench.", "known_error": "It was 4% from the measured density (root mean square) in 45 oxide glasses and dense films.", "g_per_cm3": 5.2}, "thermal_conductivity": {"method": "Calculated by the harmonic theory of Allen and Feldman, in r²SCAN+rVV10 without spin, by our plane-wave PAW DFT code. That relaxed the cell's atoms again at its volume, to 0.003 eV/Å, and found its force constants by perturbation theory, at 500 eV and Γ. They were interpolated to 4×4×4 wavevectors, with the long-ranged forces of the Born charges. A mode's diffusivity sums its couplings to the others by the heat flux, and we gave that sum's delta function a Gaussian's standard deviation of 1.1 meV, which is four spacings of the lower half of the modes. The modes have Bose–Einstein statistics, and the structure is frozen at every temperature. Anharmonicity, the long free paths of sound waves, any electrons' heat and a film's interfaces are left out.", "known_error": "It usually reads low, and it failed its check on films. For about 55 bulk oxide glasses at room temperature, it gave a median 0.8 of the measured value, and 0.65 to 1.1 for eight in ten. About a quarter of those were measured as diffusivities, which we multiplied by our own heat capacities. For 19 oxide and nitride films the median was 0.8 too, but that range was 0.5 to 1.6, and it predicted the changes between one laboratory's films no better than assuming none. In–Zn and In–Ga–Zn oxides read 0.45 to 0.75, and no oxide of Hf or Zr could be checked. Other temperatures are nearly unchecked, and the cold values can be much lower still, as Si₃N₄'s was at 100 K.", "at_300_k_w_per_m_k": 0.745, "along_x_y_and_z_at_300_k_w_per_m_k": [0.738, 0.739, 0.757], "by_temperature_w_per_m_k": {"100 K": 0.417, "150 K": 0.547, "200 K": 0.636, "250 K": 0.7, "300 K": 0.745, "400 K": 0.801, "500 K": 0.832, "600 K": 0.85}}, "dielectric_response": {"method": "Perturbation theory in r²SCAN+rVV10 by our DFT code, on a shifted 2×2×2 mesh, with the ions' part from the harmonic modes at Γ. One soft mode can dominate that part in a cell.", "known_error": "These weren't themselves checked against measurements. In 356 oxide cells both constants were a median 2% above those of a method in VASP, whose static constant erred by about 25% against measured oxides. That one was 1.6 to 1.8 times too high for five of nine films with much La or Zr, and only 0.4 to 0.6 of the four highest measured constants, those of Nb₂O₅, SrTa₂O₆, LaLuO₃ and a bismuth borate.", "electronic_dielectric_constant": 3.64, "static_dielectric_constant": 10.7, "mean_born_charges_e": {"Ga": 2.86, "O": -1.95, "Sn": 3.64, "Zn": 2.12}}, "run_times": ["r²SCAN+rVV10 relaxation, perturbation theory with a field and Allen–Feldman sums in our DFT code (97 atoms): 539 s on 16 vCPUs (AMD EPYC)."]}